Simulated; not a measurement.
{"formula": "Sr3Fe3TaSi2O14", "space_group": "P321", "property": "lattice thermal conductivity", "of": {"temperature_K": 300}, "method": {"name": "the phonons' Boltzmann equation with three-phonon, four-phonon and isotope scattering but none by spins, and wave-like tunnelling between branches, on forces from r²SCAN+U", "program": "The DFT code, phono3py 4.13 and FourPhonon 1.3, with our own scripts for the force constants", "known_error": "In our test of r²SCAN near 300 K on 7 crystals with such strongly damped phonons, it was typically a factor of 1.4 from the measured value, and mostly too low. None of those was a metal or a magnet, or held hydrogen."}, "notes": ["The crystal is taken as perfectly ordered, and any mixing of its elements on one kind of site, as in a solid solution, would usually lower the conductivity, and greatly if their masses differ widely.", "The conductivity is a mean over directions, for the perfect lattice as it is at 0 K, whether or not that survives to this temperature.", "The force constants were fitted to the forces in 62 randomly displaced supercells, with Born charges found by perturbation theory with PBEsol+U, on the crystal as relaxed in that, with a U of 3.5 eV on Fe.", "The strongest bonds set the cubic forces' share, which says little of a loosely held atom.", "The carriers' medians are weighted by the heat that each mode carries, and that of the free path needn't be the product of the other two. These medians follow whichever modes still carry the heat, so more scattering can raise them.", "Branches are counted from the lowest at each wavevector.", "The phonons' mesh has 225 wavevectors, and a listed mode's share of the heat is that of all its equivalent wavevectors together. The modes nearest Γ also stand for the longer waves that the mesh misses, so their shares, and those of the lowest frequencies, depend on the mesh. The four-phonon rates are sampled at random, so the lifetime and share of a mode that is scattered mostly that way can be far off.", "Tunnelling between branches is in the conductivity, and is left out of the shares of the heat and of the medians.", "The grains' walls are taken to scatter every phonon. The values by axis within one grain have the bulk crystal's tunnelling.", "An element's sites are numbered in the order in which the structure lists them.", "The heat capacity and the diffusivity too are the vibrations' alone.", "Wavevectors q are in the reciprocal axes of the conventional cell.", "The values leave out spin–orbit coupling.", "The remaining notes are on the crystal's structure and ground state.", "In our tests on oxides, the gap in r²SCAN with a U missed measured ones by 0.5 eV on average, and was about as often too wide as too narrow.", "r²SCAN+U can choose the wrong magnetic order, or give one to a crystal that really has none."], "caution": "Some of these results are doubtful; see the notes after them.", "structure": {"cell": {"a": 8.33, "c": 5.141}, "sites": [["Sr", "3e", 0.43, 0, 0], ["Fe", "3f", 0.751, 0, 0.5], ["Ta", "1a", 0, 0, 0], ["Si", "2d", "1/3", "2/3", 0.4606], ["O", "2d", "1/3", "2/3", 0.7718], ["O", "6g", 0.0859, 0.2191, 0.77], ["O", "6g", 0.1671, 0.6922, 0.3288]], "relaxed_in": "r²SCAN+U (U = 2.5 eV on Fe)", "starting_structure": "a calculated one from the Materials Cloud three-dimensional crystals database, as copied in the data set Massive Atomic Diversity"}, "values": {"conductivity_W_per_m_K": 1.3, "conductivity_by_axis_W_per_m_K": {"a": 1.1, "b": 1.1, "c": 1.7}, "isotopically_pure_conductivity_W_per_m_K": 1.3, "conductivity_in_100_nm_grains_W_per_m_K": 1.2, "conductivity_by_axis_within_one_100_nm_grain_W_per_m_K": {"a": 1.1, "b": 1.1, "c": 1.6}, "frequency_below_which_heat_is_carried_in_100_nm_grains_cm-1": {"50%": 66, "90%": 317}, "percent_of_heat_by_the_lowest_three_branches_in_100_nm_grains": 48, "lattice_thermal_diffusivity_mm2_per_s": 0.56, "isochoric_heat_capacity_MJ_per_m3_K": 2.28, "heat_carriers": {"median_free_path_nm": 2.9, "median_speed_km_per_s": 2.0, "median_lifetime_ps": 1.7, "percent_of_heat_capacity_that_carries_half_the_heat": 2.0}, "frequency_below_which_heat_is_carried_cm-1": {"50%": 63, "90%": 305}, "percent_of_heat_by_frequency_cm-1": {"0 to 100": 65, "100 to 200": 14, "200 to 300": 11, "300 to 400": 3, "400 to 500": 1, "500 to 600": 3, "over 600": 4}, "percent_of_heat_by_branch": {"1": 21, "2": 22, "3": 8, "4": 5, "5": 2, "6": 2, "7 to 69": 40}, "modes_that_carry_the_most_heat": [{"branch": 2, "at": "q = (1/5, 0, 0)", "equivalent_wavevectors": 6, "frequency_cm-1": 26, "speed_km_per_s": 2.6, "lifetime_ps": 8.2, "percent_of_heat": 5.2}, {"branch": 1, "at": "q = (1/5, 0, 0)", "equivalent_wavevectors": 6, "frequency_cm-1": 23, "speed_km_per_s": 2.5, "lifetime_ps": 7.8, "percent_of_heat": 4.5}, {"branch": 1, "at": "q = (0, 0, 1/9)", "equivalent_wavevectors": 2, "frequency_cm-1": 19, "speed_km_per_s": 3.1, "lifetime_ps": 15, "percent_of_heat": 3.6}, {"branch": 2, "at": "q = (0, 1/5, 1/9)", "equivalent_wavevectors": 6, "frequency_cm-1": 33, "speed_km_per_s": 2.4, "lifetime_ps": 6.8, "percent_of_heat": 3.1}, {"branch": 2, "at": "q = (1/5, 0, 1/9)", "equivalent_wavevectors": 6, "frequency_cm-1": 34, "speed_km_per_s": 2.8, "lifetime_ps": 5.1, "percent_of_heat": 3.1}, {"branch": 3, "at": "q = (1/5, 0, 0)", "equivalent_wavevectors": 6, "frequency_cm-1": 45, "speed_km_per_s": 3.7, "lifetime_ps": 2.0, "percent_of_heat": 2.6}, {"branch": 2, "at": "q = (0, 0, 1/9)", "equivalent_wavevectors": 2, "frequency_cm-1": 23, "speed_km_per_s": 2.8, "lifetime_ps": 13, "percent_of_heat": 2.5}, {"branch": 4, "at": "q = (0, 1/5, 1/9)", "equivalent_wavevectors": 6, "frequency_cm-1": 63, "speed_km_per_s": 4.2, "lifetime_ps": 1.9, "percent_of_heat": 2.5}], "heat_capacity_weighted_anharmonic_linewidth_percent_of_frequency": 4.2, "cubic_forces_at_classical_thermal_displacements_percent_of_harmonic": 16, "four_phonon_percent_of_heat_carrying_phonons_scattering": 17, "tunnelling_percent_of_conductivity": 43}, "ground_state": {"method": "r²SCAN+U", "program": "dft", "energy_above_hull_meV_per_atom": 10, "magnetic_order": "ferrimagnetic", "kind_of_order_is_decided_in_this_method": false}, "notes_on_the_results": {"notes": ["The forces are those of the ferrimagnetic state that was calculated, at 0 K. Its spins then have less symmetry than the crystal, so the fit averages the force constants over their domains, and misses the harmonic forces by 0.3%. Heat that the spins carry is left out, and so is their scattering of phonons. That scattering would lower the lattice's part, above all where the spins are disordered. In our test at 300 K, MnF₂, MnO and MnTe, and NiO and Fe₂O₃ with a U, came out at 0.7 to 1.4 times their measured conductivities, but Cr₂O₃ at 3.4 times.", "The conductivity would be 17% higher without four-phonon scattering, and unchanged in the relaxation-time approximation.", "Our own correction for the longest sound waves, which phono3py's mesh samples poorly, gives 7% of the conductivity.", "Tunnelling isn't calculated again for the mean values without four-phonon scattering, with one isotope of each element and in grains, but is held at 0.56 W/(m K).", "By the fitted force constants, the lowest optical mode at Γ is 50 cm⁻¹, with 70% of its kinetic energy on O (38% on O3 and 31% on O2) and 24% on Sr; and the lowest mode of the waves that double the cell, at M, is 45 cm⁻¹, moving the atoms mostly along c, with 42% of its kinetic energy on O (39% on O2), 39% on Ta and 11% on Fe.", "At 300 K its phonons are strongly damped. Heat then also shifts their frequencies, which is left out, and can change the value by a third or more.", "A separate calculation of its harmonic spectrum, by frozen waves, found no imaginary mode at its own wavevectors.", "The remaining notes are on the crystal's structure and ground state.", "The magnetic order is undecided, since most of the net moment is that of Fe spins, alone or in chains or layers, on which the other spins' couplings largely cancel, and no order was obtained that differs only in that these alternate.", "A non-collinear magnetic order, of which none was calculated, is likely to be lower.", "In its magnetic order, a distortion shifts atoms by up to 0.01 Å, which is averaged out in the structure that is given."]}, "run_times": {"this_property": ["Drawing of randomly displaced supercells: 2 s on 4 vCPUs (AMD EPYC).", "r²SCAN+U single point, 66 runs (spin-polarised): from 16 s (92 atoms, 2 k-points) to 76 s (115 atoms, 2×2×2 k-mesh) on 16 vCPUs (AMD EPYC), summing to 36 min.", "PBEsol+U single point (23 atoms, 32 k-points, spin-polarised): 28 s on 4 vCPUs (AMD EPYC).", "PBEsol+U single point (23 atoms, 120 k-points, spin-polarised): 21 s on 16 vCPUs (AMD EPYC).", "PBEsol+U relaxation (23 atoms, 32 k-points, spin-polarised, 6 steps): 17 s on 16 vCPUs (AMD EPYC).", "PBEsol+U single point with band energies, 2 runs (23 atoms, 120 k-points, spin-polarised): 28 s (bands at 33 k-points) and 65 s (bands at 90 k-points) on 16 vCPUs.", "PBEsol+U DFPT permittivity and Born charges with their ground state (23 atoms, 48 k-points, 360-point k-mesh for the field's response in a reduced basis, spin-polarised): 9.7 min on 32 vCPUs (AMD EPYC).", "phono3py and FourPhonon, phonon Boltzmann transport with three-phonon scattering and randomly sampled four-phonon processes, after a fit of force constants to given forces (23 atoms, 225 three-phonon q-points): 2.7 min on 16 vCPUs (Intel Xeon).", "Together these used 16 vCPU-hours."]}}